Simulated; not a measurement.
{"formula": "Ni6GaAl", "space_group": "P4/mmm", "property": "relaxed structure and formation energy", "method": {"name": "r²SCAN", "program": "dft", "known_error": "On magnetic metals in our tests, it missed measured formation enthalpies by 0.08 eV per atom and volumes by 2% on average. Its competing phases and elements may have used any of our builds. Put on one zero, their energies agreed within 0.13 meV per atom in nine of ten, but about one magnetic run in fifty ended in another state."}, "notes": ["A learned potential took the relaxation's first steps, and DFT finished it. No distortion of lower symmetry was looked for, except any that an order of spins or orbitals brings, so the crystal may be unstable against one.", "The hull is built from a list of measured and predicted phases of these elements, in the same method. Most of those were relaxed by a learned potential and then loosely by DFT, which in a few left the potential's cell as it was.", "In our tests the cohesive energies of 22 transition metals missed by 0.4 eV per atom on average, and a compound carries its elements' errors in proportion.", "The states at the Fermi level are averaged over about 0.1 eV.", "A label such as Ni1 counts that element's sites, in the structure's order.", "The formation energy is relative to ferromagnetic fcc Ni, α-Ga and fcc Al.", "Our list of phases has no other structure of this formula, so none was compared.", "The relaxed crystal is itself among the listed phases, one from the Materials Project.", "r²SCAN can give a metal moments that are too large, or that the real one lacks, and can choose the wrong order."], "structure": {"cell": {"a": 3.532, "c": 7.068}, "sites": [["Ni", "1a", 0, 0, 0], ["Ni", "1b", 0, 0, 0.5], ["Ni", "4i", 0, 0.5, 0.2508], ["Ga", "1c", 0.5, 0.5, 0], ["Al", "1d", 0.5, 0.5, 0.5]], "relaxed_in": "r²SCAN", "before_relaxation": {"source": "a calculated one from the Materials Project", "space_group": "P4/mmm", "cell": {"a": 3.532, "c": 7.061}, "sites": [["Ni", "1a", 0, 0, 0], ["Ni", "1b", 0, 0, 0.5], ["Ni", "4i", 0, 0.5, 0.2507], ["Ga", "1c", 0.5, 0.5, 0], ["Al", "1d", 0.5, 0.5, 0.5]]}}, "values": {"formation_energy_eV_per_atom": -0.352, "energy_above_hull_meV_per_atom": 0, "cohesive_energy_eV_per_atom": 4.65, "band_gap_eV": 0.0, "states_at_fermi_level_per_eV_per_atom": 0.51, "unenhanced_sommerfeld_coefficient_mJ_per_K2_per_mol_of_atoms": 1.21, "density_g_per_cm3": 8.45, "volume_Å3_per_atom": 11.02, "magnetic_order": "ferromagnetic", "kind_of_order_is_decided_in_this_method": true, "net_moment_μB_per_formula_unit": 1.83, "dimensions_of_bonding": 3, "is_polar": false, "nearest_neighbours_Å": {"Ni–Al": 2.49, "Ni–Ni": 2.49, "Ni–Ga": 2.5}, "neighbours": {"Ni1": "4 Ga at 2.50 Å and 8 Ni at 2.50 Å [cuboctahedron]", "Ni2": "8 Ni at 2.49 Å and 4 Al at 2.50 Å [cuboctahedron]", "Ni3": "8 Ni (2 at 2.49 and 6 at 2.50 Å), 2 Al at 2.49 Å and 2 Ga at 2.50 Å [cuboctahedron]", "Ga": "12 Ni at 2.50 Å [cuboctahedron]", "Al": "12 Ni (8 at 2.49 and 4 at 2.50 Å) [cuboctahedron]"}, "shortest_distances_of_other_pairs_Å": {"Ga–Ga": 3.53, "Al–Al": 3.53, "Ga–Al": 3.53}, "lowest_mixture_of_other_formulas": [{"formula": "Ni9Ga2Al", "space_group": "P4/mmm", "share_of_atoms": 0.5, "formation_energy_eV_per_atom": -0.327, "structure_is_from": "Alexandria"}, {"formula": "Ni9GaAl2", "space_group": "P4/mmm", "share_of_atoms": 0.5, "formation_energy_eV_per_atom": -0.376, "structure_is_from": "Alexandria"}], "energy_above_that_mixture_meV_per_atom": 0}, "run_times": {"relaxation_and_ground_state": ["r²SCAN single point, 10 runs (8 atoms): from 9 s (100 k-points, spin-polarised) to 31 s (968 k-points, spin-polarised) on 4 vCPUs (AMD EPYC), summing to 2.6 min.", "r²SCAN single point, 6 runs (16 atoms, spin-polarised, light settings): from 17 s to 20 s (both of those: 256 k-points) on 16 vCPUs (AMD EPYC), summing to 1.9 min.", "r²SCAN relaxation (8 atoms, 432 k-points, spin-polarised, 6 steps): 9 s on 16 vCPUs (AMD EPYC).", "r²SCAN single point, 2 runs (8 atoms, 486 k-points, spin-polarised, light settings): 2.9 to 4.5 min each on 4 vCPUs (AMD EPYC).", "r²SCAN single point with band energies (8 atoms, 968 k-points, bands at 242 k-points, spin-polarised): 14 s on 16 vCPUs (AMD EPYC).", "Together these used 76 vCPU-minutes."]}}